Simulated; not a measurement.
{"formula": "La12Co6In", "space_group": "Im-3", "property": "magnetic ground state among collinear orders", "method": {"name": "r²SCAN", "program": "dft", "known_error": "On metals of V to Ni other than oxides and halides in our tests, it told rightly whether a magnet has a net moment or is an antiferromagnet in 82 of 96, made strong magnets' net moments 14% too large on average, and gave moments to 13 of 22 that have no magnetic order. Its competing phases and elements may have used any of our builds. Put on one zero, their energies agreed within 0.13 meV per atom in nine of ten, but about one magnetic run in fifty ended in another state."}, "notes": ["The moments are spins alone, and a site's is that within a sphere whose radius is about 0.4 of its atom's shortest bond.", "Moments that are too large can reverse the polarisation's sign, as they do in iron.", "r²SCAN puts the magnetic metals Cr, Fe and Co too low in energy beside many of their compounds, so one that has been made can seem unstable, most of all where that element is among its competing phases.", "In our tests r²SCAN made most magnetic metals' net moments too large, a few by over half. A weak moment can be several times too large, and even a large one may not be real."], "caution": "Some of these results are doubtful; see the notes after them.", "values": {"magnetic_order": "ferrimagnetic", "kind_of_order_is_decided_in_this_method": false, "net_moment_μB_per_formula_unit": 0.67, "magnetisation_T": 0.015, "site_moments_μB": {"La": [0.0, -0.08], "Co": [0.95, 0.89, -0.98]}, "spin_polarisation_at_fermi_level_percent": -6, "list_of_orders": [{"order": "the ground state's order (spins opposed in 2/3 of the Co–Co pairs at 4.13 Å and 2/3 at 6.56 Å)", "energy_meV_per_magnetic_atom": -17.3}, {"order": "spins opposed in 1/3 of the Co–Co pairs at 4.13 Å and 2/3 at 6.56 Å", "energy_meV_per_magnetic_atom": -13.0}, {"order": "spins opposed in all of the Co–Co pairs at 4.13 Å and none at 6.56 Å", "energy_meV_per_magnetic_atom": -2.2}, {"order": "spins opposed in all of the Co–Co pairs at 4.13 Å and half at 6.56 Å (0.9 μB on only 2/3 of the Co)", "energy_meV_per_magnetic_atom": -2.0}, {"order": "parallel spins", "energy_meV_per_magnetic_atom": 0}]}, "structure": {"cell": {"a": 10.198}, "sites": [["La", "24g", 0, 0.1913, 0.31], ["Co", "12e", 0.1106, 0, 0.5], ["In", "2a", 0, 0, 0]], "relaxed_in": "r²SCAN", "starting_structure": "a calculated one from the Materials Project"}, "ground_state": {"method": "r²SCAN", "program": "dft", "energy_above_hull_meV_per_atom": 54}, "notes_on_the_results": {"notes": ["By their coarse meshes of k-points, the list's energies can be several meV off.", "The polarisation is averaged over about 0.1 eV, and is negative since it favours the minority spin.", "The magnetic order is undecided, since the lowest states are too close to rank with confidence. One of them has opposed spins and no net moment, and the values are for another. Spins are parallel out to 2.26 Å, and opposed in 2/3 of the Co–Co pairs at 4.13 Å.", "This is the lowest state found from 11 collinear starts. The list's distances and energies, per Co, are from rougher runs with fewer k-points, on the structure relaxed from parallel spins. With the full k-points, and relaxed only where that promised a gain, this state lies 16.6 meV per Co below parallel spins. Relaxing this order promised next to no gain, so its structure is the one to which the parallel start relaxed. The list leaves out the state without moments, which lies at +21.", "By our own fit to the orders' energies, the couplings compete. So a non-collinear order, which this search leaves out, is likely to be lower."]}}